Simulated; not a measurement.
{"formula": "AlP", "space_group": "F-43m", "property": "Seebeck coefficient against doping and temperature", "of": {"carriers": "electrons"}, "method": {"name": "Boltzmann equation at a constant relaxation time, on HSE06's bands with spin–orbit coupling, as our own script fitted them to its levels and r²SCAN's", "program": "The DFT code and BoltzTraP2 26.3.1", "known_error": "In our only tests with gaps over 1 eV in r²SCAN, on three oxides and TiCoSb, whose gaps reach 2.2 eV, it fell short of all 14 measured coefficients, typically by a third."}, "notes": ["BoltzTraP2 interpolated the bands from 248 k-points that symmetry leaves distinct, and misses further points near the edges by about 1 meV.", "Each mass is that of one parabolic band with as many electrons and the same conductivity or Seebeck coefficient.", "While one sign of carrier conducts, the coefficient depends on how the relaxation time changes with energy, and not on its length. The second set of values has scattering in proportion to the density of states, which in doped crystals missed measurements by more, nearly always falling short, and sometimes had the wrong sign.", "The highest power factor is sought among the dopings of 10¹⁷ to 10²¹ per cm³ that give the coefficient the carriers' own sign, and leave the Fermi level within 0.5 eV of the gap.", "Doping only moves the Fermi level in the static crystal's bands, which is crude at 10²¹ per cm³. Phonon drag and polarons are left out, and whether the crystal can be so doped or so heated isn't calculated.", "The remaining notes are on the crystal's structure and ground state.", "The gap in r²SCAN is typically 20 to 30% too narrow, by our tests."], "values": {"net_doping_per_cm3": [1e+18, 1e+19, 1e+20, 1e+21], "seebeck_coefficient_microvolt_per_K": {"300 K": [-455, -261, -97, -27], "600 K": [-546, -350, -166, -54], "900 K": [-603, -405, -216, -80]}, "seebeck_coefficient_with_scattering_by_density_of_states_microvolt_per_K": {"300 K": [-404, -214, -65, -11], "600 K": [-494, -298, -121, -24], "900 K": [-547, -350, -163, -39]}, "conductivity_over_relaxation_time_1e18_per_ohm_m_s": {"300 K": [0.086, 0.85, 8.2, 66], "600 K": [0.081, 0.81, 7.9, 66], "900 K": [0.078, 0.78, 7.6, 66]}, "fermi_level_above_the_conduction_band_bottom_eV": {"300 K": [-0.07, -0.01, 0.1, 0.42], "600 K": [-0.2, -0.08, 0.07, 0.41], "900 K": [-0.35, -0.17, 0.04, 0.4]}, "conductivity_mass_in_electron_masses": {"300 K": [0.33, 0.33, 0.35, 0.42], "600 K": [0.35, 0.35, 0.36, 0.43], "900 K": [0.36, 0.36, 0.37, 0.43]}, "seebeck_mass_in_electron_masses": {"300 K": [0.74, 0.74, 0.75, 0.9], "600 K": [0.75, 0.75, 0.77, 0.91], "900 K": [0.78, 0.78, 0.79, 0.93]}, "highest_power_factor_over_relaxation_time_1e10_W_per_m_K2_s": {"300 K": 8.1, "600 K": 22, "900 K": 42}, "doping_at_that_power_factor_per_cm3": {"300 K": 5e+19, "600 K": 2e+20, "900 K": 5e+20}, "seebeck_coefficient_at_that_power_factor_microvolt_per_K": {"300 K": -134, "600 K": -133, "900 K": -114}, "gap_of_these_bands_eV": 2.27}, "structure": {"cell": {"a": 5.479}, "sites": [["Al", "4a", 0, 0, 0], ["P", "4c", 0.25, 0.25, 0.25]], "relaxed_in": "r²SCAN", "starting_structure": "a measured one from the Crystallography Open Database"}, "ground_state": {"method": "r²SCAN", "program": "dft", "energy_above_hull_meV_per_atom": 0, "magnetic_order": "none"}, "notes_on_the_results": {"notes": ["The bands are r²SCAN's, corrected by a fit to HSE06's own levels at 58 k-points. Near the edges the fit misses a point that is left out of it by about 1 meV, on average.", "The bands have a gap of 2.27 eV, against a gap of 1.91 eV in r²SCAN with spin–orbit coupling.", "Within 0.3 eV of their bottom, the conduction bands have minima at X (3 valleys). Valleys with a barrier of under 15 meV between them count as one."]}, "run_times": {"this_property": ["r²SCAN+SOC single point with band energies, 5 runs (2 atoms, 6×6×6 k-mesh): from 4 s (bands at 6 k-points) to 7 s (bands at 124 k-points) on 4 vCPUs, summing to 26 s.", "Gaussian-process model of a hybrid's correction to the bands, 3 runs: 1 to 2 s each on 4 vCPUs (AMD EPYC), summing to 5 s.", "HSE06+SOC single point with band energies, 2 runs (2 atoms, 5×5×5 k-mesh, light settings): 24 s (bands at 20 k-points) and 74 s (bands at 28 k-points) on 16 vCPUs (AMD EPYC).", "BoltzTraP2, band interpolation and Boltzmann transport (2 atoms, 10 bands, 248 irreducible k-points): 33 s on 4 vCPUs (AMD EPYC).", "BoltzTraP2, band interpolation and search for valleys (2 atoms, 10 bands, 248 irreducible k-points): 44 s on 4 vCPUs (AMD EPYC).", "Together these used 33 vCPU-minutes."]}}